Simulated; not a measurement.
{"formula": "CaScZn10", "space_group": "Pmmm", "property": "electric field gradients and quadrupole couplings", "method": {"name": "r²SCAN", "program": "dft", "known_error": "In our tests on 74 crystals, 83 quadrupole couplings of various elements lay typically 10% from the measured ones, and within 25% four times in five, though small ones can be far off."}, "notes": ["The gradients are for atoms at rest. Vzz is the tensor's principal value of largest size. A coupling is the size of eQVzz/h, for the isotope's tabulated quadrupole moment Q (Stone, IAEA, INDC(NDS)-0833, 2021). A site's number counts its element's sites in the structure's order."], "caution": "Some of these results are doubtful; see the notes after them.", "structure": {"cell": {"a": 4.141, "b": 5.222, "c": 9.041}, "sites": [["Ca", "1a", 0, 0, 0], ["Sc", "1g", 0, 0.5, 0.5], ["Zn", "1d", 0.5, 0, 0.5], ["Zn", "1f", 0.5, 0.5, 0], ["Zn", "2q", 0, 0, 0.3393], ["Zn", "2r", 0, 0.5, 0.1733], ["Zn", "4v", 0.5, 0.2549, 0.2579]], "relaxed_in": "r²SCAN", "starting_structure": "a calculated one from the Alexandria database"}, "values": {"sites": {"Ca": {"Vzz_1e21_V_per_m2": 1.01, "asymmetry": 0.44, "isotope": "43Ca", "quadrupole_coupling_size_MHz": 1.0, "highest_NQR_line_MHz": 0.21}, "Sc": {"Vzz_1e21_V_per_m2": 1.51, "asymmetry": 0.45, "Vzz_axis": "along a", "isotope": "45Sc", "quadrupole_coupling_size_MHz": 8.02, "highest_NQR_line_MHz": 1.68}, "Zn1": {"Vzz_1e21_V_per_m2": 0.34, "asymmetry": 0.95, "isotope": "67Zn", "quadrupole_coupling_size_MHz": 1.01, "highest_NQR_line_MHz": 0.269}, "Zn2": {"Vzz_1e21_V_per_m2": 1.23, "asymmetry": 0.63, "isotope": "67Zn", "quadrupole_coupling_size_MHz": 3.63, "highest_NQR_line_MHz": 1.02}, "Zn3": {"Vzz_1e21_V_per_m2": -2.86, "asymmetry": 0.57, "isotope": "67Zn", "quadrupole_coupling_size_MHz": 8.42, "highest_NQR_line_MHz": 2.39}, "Zn4": {"Vzz_1e21_V_per_m2": -3.44, "asymmetry": 0.43, "isotope": "67Zn", "quadrupole_coupling_size_MHz": 10.1, "highest_NQR_line_MHz": 2.94}, "Zn5": {"Vzz_1e21_V_per_m2": -0.6, "asymmetry": 0.17, "isotope": "67Zn", "quadrupole_coupling_size_MHz": 1.78, "highest_NQR_line_MHz": 0.532}}}, "ground_state": {"method": "r²SCAN", "program": "dft", "energy_above_hull_meV_per_atom": 14, "magnetic_order": "none"}, "notes_on_the_results": {"notes": ["At Ca, Zn1, Zn2, Zn3, Zn4 and Zn5, a coarser mesh of k-points may change the gradient by up to a quarter, or by 0.04 × 10²¹ V/m² where it is small.", "Where the asymmetry is near 1, Vzz's sign and axis say little."]}, "run_times": {"this_property": ["r²SCAN single point with electric field gradients (12 atoms, 936 k-points): 26 s on 16 vCPUs (AMD EPYC).", "r²SCAN single point with electric field gradients (12 atoms, 448 k-points): 46 s on 4 vCPUs (AMD EPYC).", "Together these used 10 vCPU-minutes."]}}